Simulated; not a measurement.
{"formula": "InTaO4", "space_group": "P2/c", "property": "the elastic constants, and the bulk, shear and Young's moduli", "method": {"name": "small strains, starting from the crystal as relaxed in revTPSS", "program": "VASP 6.6.1", "run_in": "revTPSS", "as_run": ["VASP strained the relaxed crystal, in revTPSS."], "in_general": "The cell is strained slightly along each independent direction, its atoms are relaxed, and the elastic constants are read from the stresses, in the ground state's own method and magnetic order. The moduli are Hill's means for a dense polycrystal at 0 K. They say how a perfect crystal gives at first, and nothing of when it yields or breaks. Our DFT code, VASP or ABINIT gives the forces and stresses, and our own scripts fit the constants to them. Outside our DFT code they also relax the atoms, and they correct VASP's stress for its cutoff."}, "notes": ["VASP strained the relaxed crystal, in revTPSS."], "values": {"bulk_modulus_in_GPa": 177, "shear_modulus_in_GPa": 70, "Young's_modulus_in_GPa": 184}, "structure": {"cell": {"a": 4.866, "b": 5.817, "c": 5.178, "beta": 91.34}, "sites": [["In", "2e", 0, 0.1781, 0.25], ["Ta", "2f", 0.5, 0.6733, 0.25], ["O", "4g", 0.2408, 0.1189, 0.5993], ["O", "4g", 0.2853, 0.3984, 0.0628]], "relaxed_in": "revTPSS", "starting_structure": "a measured one from the Crystallography Open Database"}, "notes_on_the_results": {"notes": ["Elastic constants in GPa (atoms relaxed under strains of about 1%, x along a and y in the plane of a and b): C₁₁ = 254, C₁₂ = 149, C₁₃ = 147, C₂₂ = 244, C₂₃ = 109, C₃₃ = 289, C₄₄ = 71.4, C₅₅ = 88.3, C₆₆ = 72.0, C₁₅ = 2.6, C₂₅ = −7.9, C₃₅ = 19.9, C₄₆ = −10.3.", "A polycrystal, by Hill's mean: bulk modulus 177 GPa, shear modulus 69.5 GPa, Young's modulus 184 GPa, Poisson's ratio 0.33."]}, "run_times": {"this_calculation": ["The learned potential PET-OMat, finite-difference Hessian to precondition DFT's relaxation, 9 runs (12 atoms): 11 to 19 s each on 4 vCPUs (AMD EPYC), summing to 2.0 min.", "VASP, revTPSS relaxation in a fixed cell for the elastic constants, 9 runs (12 atoms, 128 k-points): from 4.2 min (3 steps) to 8.3 min (5 steps) on 16 vCPUs, summing to 49 min.", "Together these used 13 vCPU-hours."]}}